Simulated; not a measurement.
{"formula": "CaScRh", "space_group": "P4/nmm", "property": "relaxed structure and formation energy", "method": {"name": "r²SCAN", "program": "dft", "known_error": "On alloys and other crystals with few anions or none in our tests, it missed measured formation enthalpies by 0.05 eV per atom and volumes by 1.5% on average. Its competing phases and elements may have used any of our builds. Put on one zero, their energies agreed within 0.13 meV per atom in nine of ten, but about one magnetic run in fifty ended in another state."}, "notes": ["A learned potential took the relaxation's first steps, and DFT finished it. No distortion of lower symmetry was looked for, except any that an order of spins or orbitals brings, so the crystal may be unstable against one.", "The hull is built from a list of measured and predicted phases of these elements, in the same method. Most of those were relaxed by a learned potential and then loosely by DFT, which in a few left the potential's cell as it was.", "In our tests the cohesive energies of 22 transition metals missed by 0.4 eV per atom on average, and a compound carries its elements' errors in proportion.", "The states at the Fermi level are averaged over about 0.1 eV.", "The formation energy is relative to fcc Ca, hcp Sc (ferromagnetic in r²SCAN, unlike the real metal; the moments lower that metal by about 40 meV per Sc atom) and fcc Rh.", "Our list of phases has no other structure of this formula, so none was compared."], "values": {"formation_energy_eV_per_atom": -0.601, "energy_above_hull_meV_per_atom": 115, "cohesive_energy_eV_per_atom": 4.45, "band_gap_eV": 0.0, "states_at_fermi_level_per_eV_per_atom": 0.45, "unenhanced_sommerfeld_coefficient_mJ_per_K2_per_mol_of_atoms": 1.06, "density_g_per_cm3": 4.4, "volume_Å3_per_atom": 23.64, "magnetic_order": "none", "dimensions_of_bonding": 3, "is_polar": false, "nearest_neighbours_Å": {"Sc–Rh": 2.67, "Ca–Rh": 3.17}, "neighbours": {"Ca": "5 Rh (1 at 3.17 and 4 at 3.31 Å), 4 Sc at 3.46 Å and 4 Ca at 3.70 Å", "Sc": "4 Rh at 2.67 Å, 4 Sc at 3.10 Å and 4 Ca at 3.46 Å [distorted cuboctahedron]", "Rh": "4 Sc at 2.67 Å and 5 Ca (1 at 3.17 and 4 at 3.31 Å)"}, "lowest_mixture_of_other_formulas": [{"formula": "ScRh", "space_group": "Pm-3m", "share_of_atoms": 0.667, "formation_energy_eV_per_atom": -1.075, "structure_is_from": "the Materials Project"}, {"formula": "Ca", "share_of_atoms": 0.333}], "energy_above_that_mixture_meV_per_atom": 115}, "structure": {"origin_choice": 2, "cell": {"a": 4.387, "c": 7.37}, "sites": [["Ca", "2c", 0.25, 0.25, 0.3627], ["Sc", "2a", 0.75, 0.25, 0], ["Rh", "2c", 0.25, 0.25, 0.7926]], "relaxed_in": "r²SCAN", "before_relaxation": {"source": "a calculated one from the Alexandria database", "space_group": "P4/nmm", "origin_choice": 2, "cell": {"a": 4.387, "c": 7.421}, "sites": [["Ca", "2c", 0.25, 0.25, 0.3621], ["Sc", "2a", 0.75, 0.25, 0], ["Rh", "2c", 0.25, 0.25, 0.7899]]}}, "notes_on_the_results": {"notes": ["No lower state came from starting with parallel or opposed spins. The first, coarse run had moments, which died in the relaxation."]}, "run_times": {"relaxation_and_ground_state": ["The learned potential PET-MAD, first guess at the structure, which DFT may not use (6 atoms): 18 s on 4 vCPUs (AMD EPYC).", "r²SCAN single point, 11 runs: from 5 s (6 atoms, 216 k-points, light settings) to 25 s (12 atoms, 128 k-points, spin-polarised, light settings) on 4 vCPUs (AMD EPYC), summing to 2.3 min.", "r²SCAN single point (12 atoms, 128 k-points, spin-polarised, light settings): 13 s on 16 vCPUs (AMD EPYC).", "r²SCAN relaxation (6 atoms, 294 k-points, spin-polarised, 6 steps): 12 s on 16 vCPUs (AMD EPYC).", "r²SCAN single point with band energies (6 atoms, 300 k-points, bands at 160 k-points): 11 s on 4 vCPUs (AMD EPYC).", "Together these used 18 vCPU-minutes."]}}